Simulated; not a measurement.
{"formula": "CsAuAl2Br8", "space_group": "R-3", "property": "relaxed structure and formation energy", "method": {"name": "r²SCAN+rVV10", "program": "our DFT code"}, "notes": ["A learned potential took the relaxation's first steps, and DFT finished it. No distortion of lower symmetry was looked for, except any that an order of spins or orbitals brings, so the crystal may be unstable against one.", "The values with spin–orbit coupling rest on a further run, with no atom moved. All the others leave it out. In our tests on six compounds, our DFT code and VASP differed by 0.01 eV per atom on average in the coupling's effect on the formation energy.", "The hull is built from a list of measured and predicted phases of these elements, in the same method. Most of those were relaxed by a learned potential and then loosely by DFT, which in a few left the potential's cell as it was.", "In our tests the cohesive energies of 22 transition metals missed by 0.4 eV per atom on average, and a compound carries its elements' errors in proportion.", "A label such as Br1 counts that element's sites, in the structure's order.", "The formation energy is relative to bcc Cs, fcc Au, fcc Al and solid Br₂.", "Our list of phases has no other structure of this formula, so none was compared.", "In our tests on compounds of Rh, Ir, Pd, Pt or Au with oxygen or a halogen, the gap in r²SCAN+rVV10 was typically 30 to 50% narrower than HSE06's, which may itself be too wide.", "With spin–orbit coupling a gap in r²SCAN+rVV10 is usually too narrow, so it needn't be nearer the real one than the gap without."], "values": {"formation_energy_eV_per_atom": -1.197, "energy_above_hull_meV_per_atom": 54, "cohesive_energy_eV_per_atom": 3.19, "band_gap_eV": 2.42, "gap_is_direct": false, "least_direct_gap_eV": 2.57, "density_g_per_cm3": 4.54, "volume_Å3_per_atom": 31.21, "magnetic_order": "none", "formation_energy_with_spin_orbit_eV_per_atom": -1.184, "band_gap_with_spin_orbit_eV": 2.27, "least_direct_gap_with_spin_orbit_eV": 2.39, "dimensions_of_bonding": 3, "is_polar": false, "nearest_neighbours_Å": {"Al–Br": 2.31, "Au–Br": 2.86, "Cs–Br": 3.82}, "neighbours": {"Cs": "12 Br (6 at 3.82 and 6 at 3.88 Å) [CsBr₁₂ cuboctahedron]", "Au": "6 Br at 2.86 Å [AuBr₆ octahedron]", "Al": "4 Br (1 at 2.31 and 3 at 2.32 Å) [AlBr₄ tetrahedron]", "Br1": "1 Al at 2.31 Å and 3 Cs at 3.88 Å", "Br2": "1 Al at 2.32 Å, 1 Au at 2.86 Å (Al–Br–Au 123°) and 1 Cs at 3.82 Å"}, "lowest_mixture_of_other_formulas": [{"formula": "CsAlBr4", "space_group": "P2_12_12_1", "share_of_atoms": 0.5, "formation_energy_eV_per_atom": -1.634, "structure_is_by_analogy": true}, {"formula": "AlBr3", "space_group": "C2/m", "share_of_atoms": 0.333, "formation_energy_eV_per_atom": -1.246, "structure_is_by_analogy": true}, {"formula": "AuBr3", "space_group": "P2_1/c", "share_of_atoms": 0.111, "formation_energy_eV_per_atom": -0.172, "structure_is_from": "the Materials Project"}, {"formula": "Au", "share_of_atoms": 0.056}], "energy_above_that_mixture_meV_per_atom": 54}, "structure": {"cell": {"a": 6.714, "c": 28.776}, "sites": [["Cs", "3a", 0, 0, 0], ["Au", "3b", 0, 0, 0.5], ["Al", "6c", 0, 0, 0.2495], ["Br", "6c", 0, 0, 0.3297], ["Br", "18f", 0.0144, 0.335, 0.7756]], "relaxed_in": "r²SCAN+rVV10", "before_relaxation": {"source": "a calculated one from the Alexandria database", "space_group": "R-3", "cell": {"a": 6.91, "c": 30.797}, "sites": [["Cs", "3a", 0, 0, 0], ["Au", "3b", 0, 0, 0.5], ["Al", "6c", 0, 0, 0.2459], ["Br", "6c", 0, 0, 0.3216], ["Br", "18f", 0.0024, 0.3238, 0.777]]}}, "notes_on_the_results": {"notes": ["Through its 6 Br, Au shares corners with 6 Al. Through its 4 Br, Al shares corners with 3 Au. That count leaves out Cs.", "The CsAlBr₄ in the mixture lies 5 meV per atom below a measured form, which is in space group Pnma (COD 1557179).", "The AlBr₃ in the mixture lies 26 meV per atom below a measured form, which is in space group P2_1/c (COD 1557154).", "No moments survive from a start with parallel spins.", "The band gap is indirect, from the zone-boundary point k = (0.5, 0, 0.5) to Γ. The least direct gap lies at Γ. Here k is in the reciprocal axes of the conventional cell."], "on_the_method": {"known_error": "On compounds with a large volume per atom in our tests, it missed measured formation enthalpies by 0.06 eV per atom and volumes by 1.7% on average. Its competing phases and elements may have used any of our builds. Put on one zero, their energies agreed within 0.13 meV per atom in nine of ten, but about one magnetic run in fifty ended in another state."}}, "run_times": {"relaxation_and_ground_state": ["The learned potential PET-MAD, first guess at the structure, which DFT may not use (12 atoms): 12 s on 4 vCPUs (AMD EPYC).", "Our DFT code, r²SCAN+rVV10 single point, 3 runs (12 atoms): from 4 s (25 k-points) to 7 s (32 k-points, spin-polarised) on 4 vCPUs (AMD EPYC), summing to 17 s.", "Our DFT code, r²SCAN+rVV10 relaxation (12 atoms, 32 k-points, 6 steps): 6 s on 16 vCPUs (Intel Xeon).", "Our DFT code, r²SCAN+rVV10 single point with band energies (12 atoms, 32 k-points, bands at 51 k-points): 4 s on 16 vCPUs (AMD EPYC).", "Our DFT code, r²SCAN+rVV10 single point with band energies (12 atoms, 32 k-points, bands at 25 k-points): 6 s on 4 vCPUs (AMD EPYC).", "Our DFT code, r²SCAN+rVV10+SOC single point with band energies, 2 runs (12 atoms, 25 k-points): 4 s (bands at 7 k-points) and 6 s (with a search for the band edges over many further k-points) on 16 vCPUs (AMD EPYC).", "Together these used 7.7 vCPU-minutes."]}}